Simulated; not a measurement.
{"formula": "MgHfV2O6", "space_group": "P1", "property": "band gap", "method": {"name": "HSE06, without phonons or spin–orbit coupling, but for the values that name the coupling", "program": "dft", "known_error": "In our tests on seven magnetic oxides of Ti or V, HSE06's gap was 0.9 to 2.2 eV wider than the measured one."}, "notes": ["Whether the gap is direct is judged in the zone of the magnetic cell, which is twice as large as the crystal's primitive cell and folds its bands.", "Excitations within a partly filled d shell can absorb light far below this gap.", "That is with the moments along c, and is only an estimate, since a magnet's band edges may be other states in the two methods.", "The remaining notes are on the crystal's structure and ground state.", "r²SCAN+U can choose the wrong magnetic order, or give one to a crystal that really has none.", "With a U, an order of the d orbitals can distort a crystal far more than it really does."], "caution": "The crystal's structure or ground state is in some doubt; see the notes after the results.", "values": {"band_gap_eV": 2.94, "gap_type": "indirect", "least_direct_gap_eV": 2.98, "band_gap_with_spin_orbit_eV": 2.93, "sizes_of_the_largest_moments_within_atomic_spheres_μB": {"V": 1.53}}, "structure": {"cell": {"a": 5.138, "b": 5.165, "c": 5.505, "alpha": 91.07, "beta": 117.34, "gamma": 119.18}, "sites": [["Mg", "1a", 0, 0, 0], ["Hf", "1a", 0.0029, 0.501, 0.502], ["V", "1a", 0.584, 0.7991, 0.3756], ["V", "1a", 0.588, 0.2972, 0.8835], ["O", "1a", 0.0797, 0.4077, 0.1697], ["O", "1a", 0.1021, 0.1965, 0.6793], ["O", "1a", 0.4861, 0.9104, 0.6745], ["O", "1a", 0.4913, 0.0842, 0.185], ["O", "1a", 0.7654, 0.5913, 0.6681], ["O", "1a", 0.7646, 0.6843, 0.176]], "relaxed_in": "r²SCAN+U (U = 1 eV on V)", "starting_structure": "a calculated one from the Alexandria database"}, "ground_state": {"method": "r²SCAN+U", "program": "dft", "energy_above_hull_meV_per_atom": 71, "band_gap_eV": 1.44, "band_gap_with_spin_orbit_eV": 1.43, "magnetic_order": "antiferromagnetic"}, "notes_on_the_results": {"notes": ["The gap with spin–orbit coupling is HSE06's, less the 0.01 eV that the coupling takes from the gap in r²SCAN+U on this structure.", "The remaining notes are on the crystal's structure and ground state.", "The crystal's relaxation began in space group R3 with 10 atoms in the primitive cell, and didn't keep that symmetry.", "Against the structure on which the magnetic orders were first compared, the lowest one's relaxation strains the crystal by up to 1.3% and shifts atoms by up to 0.05 Å."]}, "run_times": {"this_property": ["HSE06 single point with band energies (20 atoms, 32 k-points, bands at 3 k-points, spin-polarised): 2.8 min on 16 vCPUs (AMD EPYC)."]}}